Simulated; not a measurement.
{"formula": "ScAuSn", "space_group": "F-43m", "property": "surface energy and band edges", "of": {"face": "(1 0 0)", "termination": "half a plane of Au, with ScSn at 1.62 Å beneath it as cut"}, "method": {"name": "r²SCAN on a slab, with HSE06 for the band edges that are marked so", "program": "dft", "known_error": "In our tests on ten faces, ionisation energies were on average 0.4 eV off in HSE06 and 0.8 in r²SCAN, and up to 1.1 and 1.7 too low (MgO), and seven faces' affinities 0.3 and 0.4 eV off on average, and up to 0.9 and 1.2; the surface energy is untested."}, "notes": ["The band edges given are the crystal's own.", "The surface stress is rough: in our test on one face of a metal, it went from 0.8 to 1.9 N/m with the mesh and the thickness.", "The cut leaves half of one plane on each side, and a face that ends in a whole plane can have very different values.", "The cut breaks 9.6 Au–Sn (2.80 Å), 9.6 Sc–Au (2.80 Å) and 9.6 Sc–Sn (3.23 Å) bonds per nm², for the two new faces together.", "The slab is bare and stoichiometric. A learned potential (PET-OMat) chose its cut and starting positions, from which r²SCAN relaxed it, with its middle held. A reconstruction may have been missed.", "The remaining notes are on the crystal's structure and ground state.", "In an intermetallic compound, boride, carbide or silicide of a transition metal, the gap in r²SCAN can be too wide as well as too narrow.", "With spin–orbit coupling a gap in r²SCAN is usually too narrow, so it needn't be nearer the real one than the gap without."], "caution": "Some of these results are doubtful; see the notes after them.", "structure": {"cell": {"a": 6.464}, "sites": [["Sc", "4a", 0, 0, 0], ["Au", "4c", 0.25, 0.25, 0.25], ["Sn", "4b", 0.5, 0.5, 0.5]], "relaxed_in": "r²SCAN", "starting_structure": "a measured one from the Crystallography Open Database", "slab": {"atoms": 42, "thickness_A": 22.6, "surface_cell": {"a": 6.46, "b": 6.46, "gamma": 90.0}}}, "values": {"surface_energy_J_per_m2": 1.34, "ionisation_energy_eV": 4.08, "electron_affinity_eV": 3.85, "ionisation_energy_hse06_eV": 4.05, "electron_affinity_hse06_eV": 3.74, "work_function_eV": 3.85, "gap_at_face_eV": 0.0, "tensile_surface_stress_averaged_over_directions_N_per_m": 0.4, "outer_atoms_move_out_from_slab_middle_A": {"Au": -0.47}}, "ground_state": {"method": "r²SCAN", "program": "dft", "energy_above_hull_meV_per_atom": 0, "magnetic_order": "none"}, "notes_on_the_results": {"notes": ["The face has states of its own at the Fermi level. Moments or a larger reconstruction could open a gap and lower the energy.", "HSE06 was run on a mesh that is coarse for a slab with no gap, so its band edges are less sure.", "The values leave out spin–orbit coupling, which takes the crystal's gap from 0.23 to 0.09 eV, and can move both band edges."]}, "run_times": {"this_property": ["The learned potential PET-OMat, first guess at the structure, which DFT may not use (3 atoms): 8 s on 4 vCPUs (Intel Xeon).", "The learned potential PET-OMat, screening and relaxations of candidate slabs, 4 runs (at most 128 atoms): from 34 s (1 face) to 2.6 min (8 faces) on 16 vCPUs (AMD EPYC), summing to 4.5 min.", "r²SCAN single point, 10 runs: from 10 s (3 atoms, 490 k-points) to 1.7 min (3 atoms, 3,132 k-points) on 4 vCPUs (AMD EPYC), summing to 6.9 min.", "r²SCAN single point, 13 runs: from 19 s (6 atoms, 1,428 k-points) to 5.1 min (66 atoms, 42 k-points, cell with vacuum) on 16 vCPUs (AMD EPYC), summing to 24 min.", "r²SCAN relaxation in a fixed cell, 8 runs (cell with vacuum): from 30 s (21 atoms, 20 k-points, 5 steps) to 4.8 min (66 atoms, 20 k-points, 5 steps) on 16 vCPUs (AMD EPYC), summing to 12 min.", "r²SCAN single point with band energies (42 atoms, 25 k-points, bands at 16 k-points, cell with vacuum): 64 s on 16 vCPUs (AMD EPYC).", "r²SCAN single point with band energies, 2 runs (3 atoms, bands at 1 k-point): 5 s (6×6×6 k-mesh) and 5 s (7×7×7 k-mesh) on 4 vCPUs (AMD EPYC).", "HSE06 single point with band energies (3 atoms, 6×6×6 k-mesh, bands at 1 k-point): 13 s on 16 vCPUs (AMD EPYC).", "HSE06 single point, 2 runs (cell with vacuum): 10 min (21 atoms, 20 k-points) and 13 min (30 atoms, 9 k-points) on 16 vCPUs (AMD EPYC).", "HSE06 single point (48 atoms, 9 k-points, cell with vacuum): 53 min on 32 vCPUs (AMD EPYC).", "Together these used 46 vCPU-hours.", "These runs were for 5 cuts of its faces together."]}}